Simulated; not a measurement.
{"series": "Ions by the loss of CO from M(C2Me2)(CO)4, in the gas", "what_changes": "the central atom, M", "about": "These values are gathered from the members' own records, and the series may have further members that aren't given here. A pair of members is compared in the methods that have both. The methods disagree on it if two put it in opposite orders, each by more than any stated margin, and it's otherwise too close to tell if one is within that margin. Signs are counted likewise. A percentage is null where the mean size is within the margin. Agreement between methods doesn't show that they're right.", "quantities": [{"quantity": "the threshold at 0 K of dissociative ionisation, in eV", "methods_and_checks": ["A threshold is the least energy that an electron has to bring for the parts at rest, with no barrier or resonance calculated, and a negative one means that the step gives out energy. Single points in PySCF, in a triple-zeta basis with diffuse functions (quadruple zeta for CCSD(T)), on ωB97X-D3(BJ) structures, with a shared spin–orbit shift and, unless the value is vertical, zero-point energy. A member may never have been made. Each ion has the lowest form that any start reached. Other isomers weren't searched for, and may lie lower. The check that follows covers only the members that are marked as within it. On 16 measured thresholds of dissociative ionisation (of halomethanes, three hydrides and three carbonyls), ωB97M-V is off by a mean of 0.25 eV (2.1%), which passes the limit of 3% that was set beforehand, as do its trends."], "members": [{"member": "e⁻ + Cr(C2Me2)(CO)4 → Cr(C2Me2)(CO)3⁺ (rearranged) + CO + 2 e⁻", "note": "Cr(C2Me2)(CO)3⁺ has 1 stretched or broken Cr–H bond (3.33 Å). So this value isn't comparable with an intact ion's. The methods disagree on the spin of Cr(C2Me2)(CO)3⁺: the quartet is lower in PBE0-D3(BJ) and r²SCAN-D4, by up to 0.32 eV. The relaxed Cr(C2Me2)(CO)3⁺ is taken as the sextet in every method. The methods disagree on the spin of Cr(C2Me2)(CO)3⁺: the doublet is lower in r²SCAN-D4 and B2GP-PLYP-D3(BJ), by up to 0.44 eV. The relaxed Cr(C2Me2)(CO)3⁺ is taken as the sextet in every method. Its own record has more doubts.", "ωB97M-V": 7.72, "PBE0-D3(BJ)": 8.58, "r²SCAN-D4": 9.43, "B2GP-PLYP-D3(BJ)": 9.69}, {"member": "e⁻ + Mo(C2Me2)(CO)4 → Mo(C2Me2)(CO)3⁺ + CO + 2 e⁻", "note": "ωB97M-V lies 0.40 eV outside the other functionals' range for this value, so the main value is unsure. In smaller compounds of transition metals where it did so, CCSD(T) usually lay towards the others.", "ωB97M-V": 8.52, "PBE0-D3(BJ)": 8.92, "r²SCAN-D4": 9.0, "B2GP-PLYP-D3(BJ)": 9.02}, {"member": "e⁻ + Fe(C2Me2)(CO)4 → Fe(C2Me2)(CO)3⁺ + CO + 2 e⁻", "note": "The methods disagree on the spin of Fe(C2Me2)(CO)3⁺: the doublet is lower in r²SCAN-D4 and B2GP-PLYP-D3(BJ), by up to 0.16 eV. The relaxed Fe(C2Me2)(CO)3⁺ is taken as the quartet in every method. ωB97M-V lies 0.58 eV outside the other functionals' range for this value, so the main value is unsure. In smaller compounds of transition metals where it did so, CCSD(T) usually lay towards the others. Its own record has more doubts.", "ωB97M-V": 7.27, "PBE0-D3(BJ)": 7.85, "r²SCAN-D4": 8.84, "B2GP-PLYP-D3(BJ)": 9.71}, {"member": "e⁻ + Ru(C2Me2)(CO)4 → Ru(C2Me2)(CO)3⁺ + CO + 2 e⁻", "note": "ωB97M-V lies 0.39 eV outside the other functionals' range for this value, so the main value is unsure. In smaller compounds of transition metals where it did so, CCSD(T) usually lay towards the others.", "ωB97M-V": 7.91, "PBE0-D3(BJ)": 8.3, "r²SCAN-D4": 8.53, "B2GP-PLYP-D3(BJ)": 8.58}], "agreement": {"margin": 0.05, "all methods": {"on_each_member's_sign": {"agree": 4, "disagree": 0}, "on_each_pair's_order": {"agree": 1, "disagree": 4, "too_close_to_tell": 1}}, "PBE0-D3(BJ) against ωB97M-V": {"on_each_member's_sign": {"agree": 4, "disagree": 0}, "on_each_pair's_order": {"agree": 5, "disagree": 1}, "mean_difference": 0.558, "mean_absolute_difference_as_percent_of_the_mean_size": 7.1, "mean_absolute_difference_in_changes_between_members_as_percent_of_their_mean_size": 40.4}, "r²SCAN-D4 against ωB97M-V": {"on_each_member's_sign": {"agree": 4, "disagree": 0}, "on_each_pair's_order": {"agree": 3, "disagree": 3}, "mean_difference": 1.09, "mean_absolute_difference_as_percent_of_the_mean_size": 13.9, "mean_absolute_difference_in_changes_between_members_as_percent_of_their_mean_size": 117.8}, "B2GP-PLYP-D3(BJ) against ωB97M-V": {"on_each_member's_sign": {"agree": 4, "disagree": 0}, "on_each_pair's_order": {"agree": 1, "disagree": 4, "too_close_to_tell": 1}, "mean_difference": 1.4, "mean_absolute_difference_as_percent_of_the_mean_size": 17.8, "mean_absolute_difference_in_changes_between_members_as_percent_of_their_mean_size": 180.7}}}, {"quantity": "the threshold at 0 K of dissociative attachment, with the electron on what remains, in eV", "methods_and_checks": ["A threshold is the least energy that an electron has to bring for the parts at rest, with no barrier or resonance calculated, and a negative one means that the step gives out energy. Single points in PySCF, in a triple-zeta basis with diffuse functions (quadruple zeta for CCSD(T)), on ωB97X-D3(BJ) structures, with a shared spin–orbit shift and, unless the value is vertical, zero-point energy. A member may never have been made. Each ion has the lowest form that any start reached. Other isomers weren't searched for, and may lie lower. Thresholds of attachment aren't checked against measurements."], "members": [{"member": "e⁻ + Cr(C2Me2)(CO)4 → Cr(C2Me2)(CO)3⁻ (rearranged) + CO", "note": "Cr(C2Me2)(CO)3⁻ has 1 stretched or broken Cr–H bond (3.76 Å). So this value isn't comparable with an intact ion's. The double hybrid lies 0.61 eV outside the other functionals' range for this value. Either side may be wrong, as where one determinant describes a species badly. In the reference determinant of B2GP-PLYP-D3(BJ), Cr(C2Me2)(CO)3⁻ is a mixture of spins (⟨S²⟩ is 1.11, against 0.75 for a pure doublet), which makes B2GP-PLYP-D3(BJ) less sure.", "ωB97M-V": -0.09, "PBE0-D3(BJ)": 0.02, "r²SCAN-D4": -0.04, "B2GP-PLYP-D3(BJ)": 0.63}, {"member": "e⁻ + Mo(C2Me2)(CO)4 → Mo(C2Me2)(CO)3⁻ + CO", "ωB97M-V": -0.08, "PBE0-D3(BJ)": -0.01, "r²SCAN-D4": -0.09, "B2GP-PLYP-D3(BJ)": -0.02}, {"member": "e⁻ + Fe(C2Me2)(CO)4 → Fe(C2Me2)(CO)3⁻ + CO", "note": "The double hybrid lies 1.71 eV outside the other functionals' range for this value. Either side may be wrong, as where one determinant describes a species badly. In the reference determinant of B2GP-PLYP-D3(BJ), Fe(C2Me2)(CO)3⁻ is a mixture of spins (⟨S²⟩ is 1.82, against 0.75 for a pure doublet), which makes B2GP-PLYP-D3(BJ) less sure.", "ωB97M-V": -0.75, "PBE0-D3(BJ)": -0.81, "r²SCAN-D4": -0.83, "B2GP-PLYP-D3(BJ)": 0.96}, {"member": "e⁻ + Ru(C2Me2)(CO)4 → Ru(C2Me2)(CO)3⁻ + CO", "ωB97M-V": -0.27, "PBE0-D3(BJ)": -0.34, "r²SCAN-D4": -0.44, "B2GP-PLYP-D3(BJ)": -0.43}], "agreement": {"margin": 0.05, "all methods": {"on_each_member's_sign": {"agree": 1, "disagree": 2, "too_close_to_tell": 1}, "on_each_pair's_order": {"agree": 2, "disagree": 3, "too_close_to_tell": 1}}, "PBE0-D3(BJ) against ωB97M-V": {"on_each_member's_sign": {"agree": 2, "disagree": 0, "too_close_to_tell": 2}, "on_each_pair's_order": {"agree": 5, "disagree": 0, "too_close_to_tell": 1}, "mean_difference": 0.0125, "mean_absolute_difference_as_percent_of_the_mean_size": 26.1, "mean_absolute_difference_in_changes_between_members_as_percent_of_their_mean_size": 30.6}, "r²SCAN-D4 against ωB97M-V": {"on_each_member's_sign": {"agree": 3, "disagree": 0, "too_close_to_tell": 1}, "on_each_pair's_order": {"agree": 5, "disagree": 0, "too_close_to_tell": 1}, "mean_difference": -0.0525, "mean_absolute_difference_as_percent_of_the_mean_size": 26.1, "mean_absolute_difference_in_changes_between_members_as_percent_of_their_mean_size": 33.3}, "B2GP-PLYP-D3(BJ) against ωB97M-V": {"on_each_member's_sign": {"agree": 1, "disagree": 2, "too_close_to_tell": 1}, "on_each_pair's_order": {"agree": 2, "disagree": 3, "too_close_to_tell": 1}, "mean_difference": 0.583, "mean_absolute_difference_as_percent_of_the_mean_size": 222.7, "mean_absolute_difference_in_changes_between_members_as_percent_of_their_mean_size": 286.3}}}]}